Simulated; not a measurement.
{"material": "Al₀.₁₈₇₅Ga₀.₈₁₂₅N/In₀.₁₈₇₅Al₀.₈₁₂₅N on GaN(0001)", "family": "junctions of wurtzite nitrides and oxides", "design": {"substrate": "GaN", "face": "0001", "first": "Al0.1875Ga0.8125N", "second": "In0.1875Al0.8125N"}, "junction": "Al₀.₁₈₇₅Ga₀.₈₁₂₅N/In₀.₁₈₇₅Al₀.₈₁₂₅N on GaN(0001)", "substrate": "GaN", "face": "0001", "method": "VASP 6.6.1, with our DFT code for larger cells. Each layer is strained to the substrate's lattice and relaxed in r²SCAN+rVV10. Its band edges are HSE06's, plus the shift that spin–orbit coupling gives the valence edge in r²SCAN. A superlattice of the two, relaxed in r²SCAN, lines them up. An alloy's conduction edge is the centre of its lowest unfolded valley. For the second layer, our DFT code then relaxed the small cell and several random ones of 256 atoms in r²SCAN+rVV10, under the same strain, and calculated their levels in HSE06. The random cells' mean edges take the place of the small cell's. They are lined up with that cell by the mean potential at their atoms. The two programs' energies are matched at the small cell's highest filled and lowest empty levels, and our DFT code's unfolded weights are scaled to match VASP's in the small cell. The superlattice, the spin–orbit shift and the structures that are shown are the small cell's.", "check_against_measurements": {"summary": "Against ten measured wurtzite junctions, all with GaN or ZnO as one side, changes in the barrier for holes were worse than predicting none. That comes from ScAlN on GaN, which missed a second-hand value (Jin et al., 2020, as quoted by Lonergan et al., 2026) by 0.79 eV. Our DFT code gives the same barrier within 0.01, and the cause is unchecked. Scandium was left out of these rules after that was seen. The other nine missed by 0.07 on average, where their measured barriers average only 0.11 and none is over 0.25, so they miss the bar too. Of four barriers for electrons, two came out at about half the measured value, and one at over twice it. Larger barriers are unchecked, and the gaps weren't scored.", "properties": {"barrier for electrons": {"bar": "missed, with only four measured junctions against the six needed, which were 0.18 eV off on barriers that average 0.33", "least_change_taken_as_resolved": "0.35 eV"}, "barrier for holes": {"bar": "missed, with an error in a change of 0.25 eV, or 0.09 without one junction with scandium, where predicting no change has 0.17 and the bar is half of that", "least_change_taken_as_resolved": "0.35 eV"}}, "failed": {"barrier for holes, counting one junction with scandium, which was then left out of the family": "an error in a change of 0.25 eV, against a bar of 0.09 and 0.17 for predicting no change"}}, "limits": "The atoms are at rest and the interfaces abrupt. Each layer is taken as coherent and uniform, whether or not it could be grown so. This method's gaps are mostly too small, by up to about 0.3 eV in cubic III–V compounds, 0.5 in cubic II–VI ones and 0.9 in ZnO, so it can close a narrow gap that is really open. On this polar face the layers' polarisation gives them fields. The barriers are the steps at the interfaces, without those. In the second layer, the small cell lines indium up in a chain, which tends to lift and split its top valence levels. That is why the edges are from larger cells. The splitting and the structures that are shown, the superlattice's too, have the chain, and aren't the random alloy's. The random cells' standard errors are only from the scatter between them, and their edges aren't known to have converged with their size. In the second layer, the highest level of some random cells is a tail state with little of Γ's weight, and their band itself lies lower. The alloy of the first layer has only its small cell. An alloy's small cell can split its top valence bands without any strain, which lifts its valence edge. The small cell also mixes the valleys, so the conduction edge can lie 0.3 eV or more above the cell's lowest level, and is then uncertain by about 0.1. The line-up is the mean over two cuts of the alloy's cell, of which the first is shown. The check against measurements was made without the larger cells, so it doesn't test that step.", "definition": "A barrier is the step in energy that a carrier meets in passing from the first layer into the second, as the mean of the superlattice's two interfaces. For electrons it is the second layer's conduction edge less the first's, and for holes the first layer's valence edge less the second's.", "barriers_eV": {"HSE06": {"electrons": 0.081, "holes": 0.248}, "HSE06 with spin–orbit coupling": {"electrons": 0.081, "holes": 0.255}}, "alignment_as_calculated": "of type I, with both carriers in the first layer, though its smaller barrier is near enough to zero for the method's error to change the type", "fields_along_0001_in_the_superlattices_layers_MV_per_cm": [-1.0, 1.4], "first_layer": {"material": "Al0.1875Ga0.8125N", "cell": "one special quasirandom structure of 32 atoms", "unstrained_a_by_Vegards_law_A": 3.167, "mean_strain_in_plane_percent": 0.47, "strain_along_growth_axis_percent": -0.15, "mean_tensile_stress_in_plane_GPa": 2.3, "mean_bond_lengths_A": {"Al–N": 1.901, "Ga–N": 1.951}, "band_gap_eV": {"HSE06": 3.575, "HSE06 with spin–orbit coupling": 3.572}, "HSE06_valleys_above_conduction_edge_eV": {"Γ": [0.0], "U": [1.95, 1.97, 1.95], "K": [2.77], "M": [2.78, 2.81, 2.78]}, "r2SCAN_splitting_of_top_two_valence_bands_by_strain_and_the_cells_low_symmetry_eV": 0.005, "structure_before_relaxing": {"cell_A": [[6.364, 0.0, 0.0], [-3.182, 5.511, 0.0], [0.0, 0.0, 10.255]], "symbols": ["Al", "N", "Ga", "N", "Ga", "N", "Ga", "N", "Ga", "N", "Ga", "N", "Ga", "N", "Ga", "N", "Al", "N", "Ga", "N", "Ga", "N", "Ga", "N", "Ga", "N", "Al", "N", "Ga", "N", "Ga", "N"], "positions_A": [[0.0, 1.837, 1.282], [0.0, 1.837, 3.205], [1.591, 0.919, 3.846], [1.591, 0.919, 0.641], [0.0, 1.837, 6.409], [0.0, 1.837, 8.332], [1.591, 0.919, 8.973], [1.591, 0.919, 5.768], [-1.591, 4.593, 1.282], [-1.591, 4.593, 3.205], [0.0, 3.674, 3.846], [0.0, 3.674, 0.641], [-1.591, 4.593, 6.409], [-1.591, 4.593, 8.332], [0.0, 3.674, 8.973], [0.0, 3.674, 5.768], [3.182, 1.837, 1.282], [3.182, 1.837, 3.205], [4.773, 0.919, 3.846], [4.773, 0.919, 0.641], [3.182, 1.837, 6.409], [3.182, 1.837, 8.332], [4.773, 0.919, 8.973], [4.773, 0.919, 5.768], [1.591, 4.593, 1.282], [1.591, 4.593, 3.205], [3.182, 3.674, 3.846], [3.182, 3.674, 0.641], [1.591, 4.593, 6.409], [1.591, 4.593, 8.332], [3.182, 3.674, 8.973], [3.182, 3.674, 5.768]]}, "structure_after_relaxing": {"cell_A": [[6.364, 0.0, 0.0], [-3.182, 5.511, 0.0], [0.0, 0.0, 10.269]], "symbols": ["Al", "N", "Ga", "N", "Ga", "N", "Ga", "N", "Ga", "N", "Ga", "N", "Ga", "N", "Ga", "N", "Al", "N", "Ga", "N", "Ga", "N", "Ga", "N", "Ga", "N", "Al", "N", "Ga", "N", "Ga", "N"], "positions_A": [[-0.0, 1.835, 1.272], [-0.0, 1.837, 3.161], [1.592, 0.925, 3.822], [1.594, 0.958, 0.695], [0.0, 1.835, 6.41], [-0.0, 1.834, 8.36], [1.593, 0.921, 8.998], [1.591, 0.921, 5.773], [-1.593, 4.591, 1.283], [-1.626, 4.573, 3.236], [-0.0, 3.668, 3.833], [0.0, 3.636, 0.672], [-1.598, 4.591, 6.399], [-1.593, 4.596, 8.357], [-0.0, 3.674, 8.986], [0.0, 3.672, 5.783], [3.182, 1.838, 1.283], [3.182, 1.879, 3.182], [4.772, 0.925, 3.822], [4.77, 0.958, 0.695], [3.182, 1.842, 6.401], [3.182, 1.837, 8.351], [4.771, 0.921, 8.998], [4.773, 0.921, 5.773], [1.593, 4.591, 1.283], [1.626, 4.573, 3.236], [3.182, 3.668, 3.828], [3.182, 3.633, 0.667], [1.598, 4.591, 6.399], [1.593, 4.596, 8.357], [3.182, 3.672, 8.988], [3.182, 3.671, 5.726]]}}, "second_layer": {"material": "In0.1875Al0.8125N", "cell": "one special quasirandom structure of 32 atoms, and 12 random cells of 256 for its edges", "unstrained_a_by_Vegards_law_A": 3.184, "mean_strain_in_plane_percent": -0.06, "strain_along_growth_axis_percent": 0.4, "mean_tensile_stress_in_plane_GPa": 0.3, "mean_bond_lengths_A": {"Al–N": 1.908, "In–N": 2.101}, "band_gap_eV": {"HSE06": 3.904, "HSE06 with spin–orbit coupling": 3.908}, "standard_errors_of_the_random_cells_mean_eV": {"valence_edge": 0.02, "conduction_edge": 0.005, "gap": 0.024}, "small_cells_HSE06_valleys_above_its_own_conduction_edge_eV": {"Γ": [0.0], "U": [1.66, 1.71, 1.66], "K": [2.11], "M": [2.46, 2.54, 2.46]}, "small_cells_r2SCAN_splitting_of_top_two_valence_bands_by_strain_and_its_low_symmetry_eV": 0.318, "small_cells_own_highest_level_above_the_valence_edge_eV": 0.244, "structure_before_relaxing": {"cell_A": [[6.364, 0.0, 0.0], [-3.182, 5.511, 0.0], [0.0, 0.0, 10.224]], "symbols": ["In", "N", "Al", "N", "Al", "N", "Al", "N", "Al", "N", "Al", "N", "Al", "N", "Al", "N", "In", "N", "Al", "N", "Al", "N", "Al", "N", "Al", "N", "In", "N", "Al", "N", "Al", "N"], "positions_A": [[0.0, 1.837, 1.278], [0.0, 1.837, 3.195], [1.591, 0.919, 3.834], [1.591, 0.919, 0.639], [0.0, 1.837, 6.39], [0.0, 1.837, 8.307], [1.591, 0.919, 8.946], [1.591, 0.919, 5.751], [-1.591, 4.593, 1.278], [-1.591, 4.593, 3.195], [0.0, 3.674, 3.834], [0.0, 3.674, 0.639], [-1.591, 4.593, 6.39], [-1.591, 4.593, 8.307], [0.0, 3.674, 8.946], [0.0, 3.674, 5.751], [3.182, 1.837, 1.278], [3.182, 1.837, 3.195], [4.773, 0.919, 3.834], [4.773, 0.919, 0.639], [3.182, 1.837, 6.39], [3.182, 1.837, 8.307], [4.773, 0.919, 8.946], [4.773, 0.919, 5.751], [1.591, 4.593, 1.278], [1.591, 4.593, 3.195], [3.182, 3.674, 3.834], [3.182, 3.674, 0.639], [1.591, 4.593, 6.39], [1.591, 4.593, 8.307], [3.182, 3.674, 8.946], [3.182, 3.674, 5.751]]}, "structure_after_relaxing": {"cell_A": [[6.364, 0.0, 0.0], [-3.182, 5.511, 0.0], [0.0, 0.0, 10.261]], "symbols": ["In", "N", "Al", "N", "Al", "N", "Al", "N", "Al", "N", "Al", "N", "Al", "N", "Al", "N", "In", "N", "Al", "N", "Al", "N", "Al", "N", "Al", "N", "In", "N", "Al", "N", "Al", "N"], "positions_A": [[-0.0, 1.834, 1.306], [-0.0, 1.836, 3.461], [1.603, 0.891, 3.937], [1.574, 0.777, 0.466], [-0.0, 1.843, 6.389], [-0.0, 1.852, 8.305], [1.583, 0.904, 8.876], [1.594, 0.895, 5.847], [-1.572, 4.61, 1.198], [-1.461, 4.681, 3.131], [0.0, 3.717, 3.866], [0.0, 3.8, 0.558], [-1.576, 4.587, 6.458], [-1.58, 4.581, 8.331], [0.0, 3.685, 8.922], [-0.0, 3.694, 5.791], [3.182, 1.816, 1.251], [3.182, 1.692, 3.383], [4.761, 0.891, 3.937], [4.79, 0.777, 0.466], [3.182, 1.82, 6.452], [3.182, 1.837, 8.354], [4.781, 0.904, 8.876], [4.77, 0.895, 5.847], [1.572, 4.61, 1.198], [1.461, 4.681, 3.131], [3.182, 3.719, 3.877], [3.182, 3.816, 0.589], [1.576, 4.587, 6.458], [1.58, 4.581, 8.331], [3.182, 3.694, 8.915], [3.182, 3.674, 6.004]]}}, "superlattice_before_relaxing": {"cell_A": [[6.364, 0.0, 0.0], [-3.182, 5.511, 0.0], [0.0, 0.0, 30.794]], "symbols": ["Al", "N", "Ga", "N", "Ga", "N", "Ga", "N", "Ga", "N", "Ga", "N", "Ga", "N", "Ga", "N", "Al", "N", "Ga", "N", "Ga", "N", "Ga", "N", "Ga", "N", "Al", "N", "Ga", "N", "Ga", "N", "Al", "N", "Ga", "N", "Ga", "N", "Ga", "N", "Al", "N", "Ga", "N", "Ga", "N", "Al", "N", "In", "N", "Al", "N", "Al", "N", "Al", "N", "Al", "N", "Al", "N", "Al", "N", "Al", "N", "In", "N", "Al", "N", "Al", "N", "Al", "N", "Al", "N", "In", "N", "Al", "N", "Al", "N", "In", "N", "Al", "N", "Al", "N", "Al", "N", "In", "N", "Al", "N", "Al", "N", "In", "N"], "positions_A": [[-0.0, 1.835, 1.272], [-0.0, 1.837, 3.161], [1.592, 0.925, 3.822], [1.594, 0.958, 0.695], [0.0, 1.835, 6.41], [-0.0, 1.834, 8.36], [1.593, 0.921, 8.998], [1.591, 0.921, 5.773], [-1.593, 4.591, 1.283], [-1.626, 4.573, 3.236], [-0.0, 3.668, 3.833], [0.0, 3.636, 0.672], [-1.598, 4.591, 6.399], [-1.593, 4.596, 8.357], [-0.0, 3.674, 8.986], [-0.0, 3.672, 5.783], [3.182, 1.838, 1.283], [3.182, 1.879, 3.182], [4.772, 0.925, 3.822], [4.77, 0.958, 0.695], [3.182, 1.842, 6.401], [3.182, 1.837, 8.351], [4.771, 0.921, 8.998], [4.773, 0.921, 5.773], [1.593, 4.591, 1.283], [1.626, 4.573, 3.236], [3.182, 3.668, 3.828], [3.182, 3.633, 0.667], [1.598, 4.591, 6.399], [1.593, 4.596, 8.357], [3.182, 3.672, 8.988], [3.182, 3.671, 5.726], [-0.0, 1.835, 11.54], [-0.0, 1.837, 13.43], [1.592, 0.925, 14.09], [1.594, 0.958, 10.963], [-1.593, 4.591, 11.552], [-1.626, 4.573, 13.505], [-0.0, 3.668, 14.102], [0.0, 3.636, 10.941], [3.182, 1.838, 11.552], [3.182, 1.879, 13.45], [4.772, 0.925, 14.09], [4.77, 0.958, 10.963], [1.593, 4.591, 11.552], [1.626, 4.573, 13.505], [3.182, 3.668, 14.097], [3.182, 3.633, 10.936], [-0.0, 1.834, 16.709], [-0.0, 1.836, 18.864], [1.603, 0.891, 19.34], [1.574, 0.777, 15.869], [0.0, 1.843, 21.792], [-0.0, 1.852, 23.708], [1.583, 0.904, 24.279], [1.594, 0.895, 21.25], [-1.572, 4.61, 16.601], [-1.461, 4.681, 18.534], [-0.0, 3.717, 19.269], [0.0, 3.8, 15.961], [-1.576, 4.587, 21.861], [-1.58, 4.581, 23.735], [0.0, 3.685, 24.325], [0.0, 3.694, 21.194], [3.182, 1.816, 16.654], [3.182, 1.692, 18.786], [4.761, 0.891, 19.34], [4.79, 0.777, 15.869], [3.182, 1.82, 21.855], [3.182, 1.837, 23.757], [4.781, 0.904, 24.279], [4.77, 0.895, 21.25], [1.572, 4.61, 16.601], [1.461, 4.681, 18.534], [3.182, 3.719, 19.28], [3.182, 3.816, 15.992], [1.576, 4.587, 21.861], [1.58, 4.581, 23.735], [3.182, 3.694, 24.318], [3.182, 3.674, 21.407], [-0.0, 1.834, 26.97], [-0.0, 1.836, 29.125], [1.603, 0.891, 29.601], [1.574, 0.777, 26.13], [-1.572, 4.61, 26.862], [-1.461, 4.681, 28.795], [-0.0, 3.717, 29.53], [0.0, 3.8, 26.221], [3.182, 1.816, 26.915], [3.182, 1.692, 29.047], [4.761, 0.891, 29.601], [4.79, 0.777, 26.13], [1.572, 4.61, 26.862], [1.461, 4.681, 28.795], [3.182, 3.719, 29.541], [3.182, 3.816, 26.253]]}, "superlattice_after_relaxing": {"cell_A": [[6.364, 0.0, 0.0], [-3.182, 5.511, 0.0], [0.0, 0.0, 30.794]], "symbols": ["Al", "N", "Ga", "N", "Ga", "N", "Ga", "N", "Ga", "N", "Ga", "N", "Ga", "N", "Ga", "N", "Al", "N", "Ga", "N", "Ga", "N", "Ga", "N", "Ga", "N", "Al", "N", "Ga", "N", "Ga", "N", "Al", "N", "Ga", "N", "Ga", "N", "Ga", "N", "Al", "N", "Ga", "N", "Ga", "N", "Al", "N", "In", "N", "Al", "N", "Al", "N", "Al", "N", "Al", "N", "Al", "N", "Al", "N", "Al", "N", "In", "N", "Al", "N", "Al", "N", "Al", "N", "Al", "N", "In", "N", "Al", "N", "Al", "N", "In", "N", "Al", "N", "Al", "N", "Al", "N", "In", "N", "Al", "N", "Al", "N", "In", "N"], "positions_A": [[0.0, 1.835, 1.234], [0.0, 1.837, 3.139], [1.586, 0.923, 3.828], [1.596, 0.933, 0.678], [0.0, 1.829, 6.413], [0.0, 1.83, 8.357], [1.595, 0.919, 8.984], [1.587, 0.918, 5.775], [-1.574, 4.59, 1.332], [-1.615, 4.569, 3.268], [0.0, 3.655, 3.85], [0.0, 3.653, 0.621], [-1.6, 4.586, 6.389], [-1.594, 4.595, 8.345], [0.0, 3.673, 8.964], [0.0, 3.663, 5.793], [3.182, 1.809, 1.303], [3.182, 1.857, 3.197], [4.778, 0.923, 3.828], [4.769, 0.933, 0.678], [3.182, 1.837, 6.39], [3.182, 1.833, 8.338], [4.769, 0.919, 8.984], [4.777, 0.918, 5.775], [1.574, 4.59, 1.332], [1.615, 4.569, 3.268], [3.182, 3.655, 3.819], [3.182, 3.631, 0.835], [1.6, 4.586, 6.389], [1.594, 4.595, 8.345], [3.182, 3.668, 8.967], [3.182, 3.664, 5.719], [0.0, 1.842, 11.51], [0.0, 1.856, 13.397], [1.587, 0.915, 14.018], [1.596, 0.96, 10.948], [-1.595, 4.585, 11.514], [-1.628, 4.565, 13.454], [0.0, 3.69, 14.068], [0.0, 3.637, 10.911], [3.182, 1.847, 11.534], [3.182, 1.901, 13.437], [4.778, 0.915, 14.018], [4.768, 0.96, 10.948], [1.595, 4.585, 11.513], [1.628, 4.565, 13.454], [3.182, 3.697, 14.086], [3.182, 3.63, 10.906], [0.0, 1.838, 16.747], [-0.0, 1.84, 18.896], [1.602, 0.896, 19.366], [1.579, 0.781, 15.927], [-0.0, 1.846, 21.806], [-0.0, 1.855, 23.712], [1.583, 0.905, 24.279], [1.593, 0.898, 21.267], [-1.577, 4.612, 16.64], [-1.463, 4.685, 18.563], [-0.0, 3.721, 19.295], [-0.0, 3.808, 16.023], [-1.576, 4.589, 21.874], [-1.579, 4.583, 23.739], [-0.0, 3.689, 24.327], [-0.0, 3.698, 21.21], [3.182, 1.827, 16.696], [3.182, 1.698, 18.82], [4.761, 0.896, 19.366], [4.785, 0.781, 15.927], [3.182, 1.822, 21.869], [3.182, 1.84, 23.761], [4.781, 0.905, 24.279], [4.77, 0.898, 21.267], [1.576, 4.611, 16.64], [1.463, 4.685, 18.563], [3.182, 3.724, 19.309], [3.182, 3.821, 16.014], [1.576, 4.589, 21.874], [1.579, 4.583, 23.739], [3.182, 3.698, 24.32], [3.182, 3.677, 21.426], [0.0, 1.834, 26.952], [0.0, 1.834, 29.096], [1.604, 0.894, 29.572], [1.574, 0.776, 26.121], [-1.573, 4.612, 26.853], [-1.461, 4.68, 28.778], [-0.0, 3.714, 29.501], [-0.0, 3.803, 26.214], [3.182, 1.817, 26.897], [3.182, 1.692, 29.017], [4.76, 0.894, 29.572], [4.79, 0.776, 26.121], [1.572, 4.612, 26.853], [1.461, 4.68, 28.778], [3.182, 3.716, 29.517], [3.182, 3.819, 26.244]]}, "run_times": ["r²SCAN+rVV10 relaxation of the 32-atom cell in our DFT code (32 atoms): 11 s on 16 vCPUs (AMD EPYC).", "HSE06 levels of the 32-atom cell in our DFT code (32 atoms): 21 s on 16 vCPUs (AMD EPYC).", "r²SCAN+rVV10 relaxation of a random cell of 256 atoms in our DFT code, 12 runs (256 atoms): 112 to 418 s each on 32 vCPUs (AMD EPYC, Intel Xeon).", "HSE06 levels of a random cell of 256 atoms in our DFT code, 12 runs (256 atoms): 11 to 21 s each on one H200."]}